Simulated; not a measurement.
{"formula": "Be2Si2As3P", "space_group": "C2", "property": "surface energy and band edges", "of": {"face": "(1 1 -1)", "terminations": ["BeSiAsP, with BeAs at 1.81 Å beneath it as cut", "SiAs, with BeAs at 0.12 Å beneath it as cut"]}, "method": {"name": "r²SCAN on a slab, with HSE06 for the band edges that are marked so", "program": "dft", "known_error": "In our tests on ten faces, ionisation energies were on average 0.4 eV off in HSE06 and 0.8 in r²SCAN, and up to 1.1 and 1.7 too low (MgO), and seven faces' affinities 0.3 and 0.4 eV off on average, and up to 0.9 and 1.2; the surface energy is untested."}, "notes": ["The band edges are the crystal's own, and leave out the face's states in the gap, which either side may hold.", "The cut breaks 5.1 Be–As (2.25 to 2.26 Å), 2.5 Si–As (2.35 Å) and 2.5 Si–P (2.27 Å) bonds per nm², for the two new faces together.", "The slab's two sides differ, so its energy and stress are their means, and any pair of numbers is in the order of the terminations.", "The slab is bare and stoichiometric. A learned potential (PET-OMat) chose its cut and starting positions, from which r²SCAN relaxed it, with its middle held. A reconstruction may have been missed.", "The remaining notes are on the crystal's structure and ground state.", "The gap in r²SCAN is typically 20 to 30% too narrow, by our tests."], "values": {"mean_surface_energy_J_per_m2": 1.04, "ionisation_energy_eV": [5.38, 5.46], "electron_affinity_eV": [4.13, 4.21], "ionisation_energy_hse06_eV": [5.6, 5.68], "electron_affinity_hse06_eV": [4.0, 4.08], "empty_surface_states_below_conduction_bottom_eV": 0.67, "mean_tensile_surface_stress_averaged_over_directions_N_per_m": 0.7, "outer_atoms_move_out_from_slab_middle_A": [{"As": 0.09, "Be": -0.4, "Si": -0.41, "P": 0.22}, {"Si": -0.45, "As": 0.11}]}, "structure": {"cell": {"a": 11.766, "b": 5.283, "c": 5.275, "beta": 116.52}, "sites": [["Be", "4c", 0.1219, 0, 0.8638], ["Si", "4c", 0.1232, 0.5138, 0.379], ["As", "2a", 0, 0.2419, 0], ["As", "4c", 0.25, 0.2577, 0.7682], ["P", "2b", 0, 0.7697, 0.5]], "relaxed_in": "r²SCAN", "starting_structure": "a calculated one from the Open Quantum Materials Database", "slab": {"atoms": 40, "thickness_A": 18.7, "surface_cell": {"a": 6.45, "b": 6.46, "gamma": 109.3}}}, "ground_state": {"method": "r²SCAN", "program": "dft", "energy_above_hull_meV_per_atom": 4, "magnetic_order": "none"}, "notes_on_the_results": {"notes": ["Another cut of this face gives 1.05 J/m², as the mean of its two sides."]}, "run_times": {"this_property": ["The learned potential PET-OMat, first guess at the structure, which DFT may not use (8 atoms): 9 s on 4 vCPUs (AMD EPYC).", "The learned potential PET-OMat, screening and relaxations of candidate slabs, 3 runs (at most 128 atoms): from 50 s (1 face) to 4.5 min (15 faces) on 16 vCPUs (AMD EPYC), summing to 6.8 min.", "r²SCAN single point, 25 runs: from 13 s (24 atoms, 16 k-points, cell with vacuum) to 3.5 min (80 atoms, 54 k-points, cell with vacuum) on 16 vCPUs (AMD EPYC), summing to 20 min.", "r²SCAN single point, 8 runs: from 11 s (8 atoms, 112 k-points) to 38 s (16 atoms, 120 k-points) on 4 vCPUs (AMD EPYC), summing to 2.9 min.", "r²SCAN relaxation in a fixed cell, 8 runs (cell with vacuum): from 13 s (24 atoms, 9 k-points, 5 steps) to 1.9 min (80 atoms, 12 k-points, 6 steps) on 16 vCPUs (AMD EPYC), summing to 5.3 min.", "r²SCAN single point with band energies, 4 runs (cell with vacuum): from 49 s (40 atoms, 25 k-points, bands at 20 k-points) to 2.0 min (80 atoms, 15 k-points, bands at 17 k-points) on 16 vCPUs (AMD EPYC), summing to 5.3 min.", "r²SCAN single point with band energies, 2 runs (8 atoms, bands at 1 k-point): 7 s (48 k-points) and 10 s (5×5×5 k-mesh) on 4 vCPUs (AMD EPYC).", "HSE06 single point with band energies, 2 runs (8 atoms, 5×5×5 k-mesh, bands at 1 k-point): 25 to 43 s each on 16 vCPUs.", "HSE06 single point, 4 runs (cell with vacuum): from 35 s (24 atoms, 9 k-points) to 2.1 min (48 atoms, 8 k-points) on 16 vCPUs (AMD EPYC), summing to 5.0 min.", "Together these used 12 vCPU-hours.", "These runs were for 6 cuts of its faces together."]}}